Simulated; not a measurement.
{"formula": "Mg2FeB6", "space_group": "Pbam", "property": "relaxed structure and formation energy", "method": {"name": "r²SCAN", "program": "dft", "known_error": "On magnetic metals in our tests, it missed measured formation enthalpies by 0.08 eV per atom and volumes by 2% on average. Its competing phases and elements may have used any of our builds. Put on one zero, their energies agreed within 0.13 meV per atom in nine of ten, but about one magnetic run in fifty ended in another state."}, "notes": ["A learned potential took the relaxation's first steps, and DFT finished it. No distortion of lower symmetry was looked for, except any that an order of spins or orbitals brings, so the crystal may be unstable against one.", "The hull is built from a list of measured and predicted phases of these elements, in the same method. Most of those were relaxed by a learned potential and then loosely by DFT, which in a few left the potential's cell as it was.", "In our tests the cohesive energies of 22 transition metals missed by 0.4 eV per atom on average, and a compound carries its elements' errors in proportion.", "The states at the Fermi level are averaged over about 0.1 eV.", "A label such as Mg1 counts that element's sites, in the structure's order.", "The formation energy is relative to hcp Mg, ferromagnetic bcc Fe and α-rhombohedral B.", "Our list of phases has no other structure of this formula, so none was compared.", "r²SCAN puts the magnetic metals Cr, Fe and Co too low in energy beside many of their compounds, so one that has been made can seem unstable, most of all where that element is among its competing phases. In our tests, the formation energies of CoSb, Co₂P, Zr₂Co, HfCo₂, FeGe, FeSi and Cr₃Si lay about 0.1 to 0.2 eV per atom above measured ones, but those of Pt's alloys with Cr or Fe (CrPt₃, FePt, FePt₃ and Fe₃Pt) lay about as far below.", "r²SCAN can give a metal moments that are too large, or that the real one lacks, and can choose the wrong order."], "structure": {"cell": {"a": 8.781, "b": 10.976, "c": 3.267}, "sites": [["Mg", "4g", 0.0572, 0.1325, 0], ["Mg", "4g", 0.1719, 0.4142, 0], ["Fe", "4g", 0.1422, 0.6806, 0], ["B", "4h", 0.0174, 0.2891, 0.5], ["B", "4h", 0.0556, 0.5658, 0.5], ["B", "4h", 0.0956, 0.9739, 0.5], ["B", "4h", 0.1314, 0.8172, 0.5], ["B", "4h", 0.2048, 0.238, 0.5], ["B", "4h", 0.2469, 0.081, 0.5]], "relaxed_in": "r²SCAN", "before_relaxation": {"source": "a calculated one from the Open Quantum Materials Database", "space_group": "Pbam", "cell": {"a": 8.784, "b": 10.969, "c": 3.27}, "sites": [["Mg", "4g", 0.0573, 0.1325, 0], ["Mg", "4g", 0.1716, 0.4144, 0], ["Fe", "4g", 0.1416, 0.6805, 0], ["B", "4h", 0.0179, 0.2892, 0.5], ["B", "4h", 0.0556, 0.5653, 0.5], ["B", "4h", 0.0954, 0.974, 0.5], ["B", "4h", 0.1316, 0.8176, 0.5], ["B", "4h", 0.2045, 0.2382, 0.5], ["B", "4h", 0.2466, 0.0808, 0.5]]}}, "values": {"formation_energy_eV_per_atom": -0.208, "energy_above_hull_meV_per_atom": 1, "cohesive_energy_eV_per_atom": 5.23, "band_gap_eV": 0.0, "states_at_fermi_level_per_eV_per_atom": 0.2, "unenhanced_sommerfeld_coefficient_mJ_per_K2_per_mol_of_atoms": 0.46, "density_g_per_cm3": 3.57, "volume_Å3_per_atom": 8.75, "magnetic_order": "antiferromagnetic", "kind_of_order_is_decided_in_this_method": true, "net_moment_μB_per_formula_unit": 0.0, "dimensions_of_bonding": 3, "is_polar": false, "nearest_neighbours_Å": {"B–B": 1.68, "Fe–B": 2.18, "Mg–B": 2.39}, "neighbours": {"Mg1": "12 B (4 at 2.39, 4 at 2.40 and 4 at 2.41 Å) and 2 Fe at 2.69 and 2.70 Å", "Mg2": "14 B at 2.53 to 2.70 Å and 2 Fe at 2.94 and 2.95 Å", "Fe": "10 B at 2.18 to 2.22 Å and 4 Mg at 2.69 to 2.95 Å", "B1, B2, B4 and B5": "3 B at 1.68 to 1.76 Å, 2 Fe at 2.18 to 2.22 Å and 4 Mg at 2.39 to 2.60 Å", "B3": "3 B (1 at 1.75 and 2 at 1.77 Å) and 6 Mg (4 at 2.41 and 2 at 2.70 Å)", "B6": "3 B (1 at 1.74, 1 at 1.76 and 1 at 1.77 Å), 2 Fe at 2.19 Å and 4 Mg (2 at 2.40 and 2 at 2.56 Å)"}, "shortest_distances_of_other_pairs_Å": {"Mg–Mg": 3.08, "Fe–Fe": 3.27}, "lowest_mixture_of_other_formulas": [{"formula": "MgFeB4", "space_group": "Pbam", "share_of_atoms": 0.667, "formation_energy_eV_per_atom": -0.223, "structure_is_from": "OQMD"}, {"formula": "MgB2", "space_group": "P6/mmm", "share_of_atoms": 0.333, "formation_energy_eV_per_atom": -0.182, "structure_is_from": "the Materials Project"}], "energy_above_that_mixture_meV_per_atom": 1}, "notes_on_the_results": {"notes": ["The relaxed crystal is itself among the listed phases, one from OQMD."]}, "run_times": {"relaxation_and_ground_state": ["The learned potential PET-OMat, first guess at the structure, which DFT may not use (36 atoms): 9 s on 4 vCPUs (AMD EPYC).", "r²SCAN single point, 26 runs: from 8 s (36 atoms, 144 k-points, light settings) to 49 s (36 atoms, 264 k-points, spin-polarised) on 16 vCPUs (AMD EPYC), summing to 12 min.", "r²SCAN relaxation, 8 runs: from 15 s (36 atoms, 144 k-points, 5 steps) to 72 s (72 atoms, 60 k-points, spin-polarised, 7 steps) on 16 vCPUs (AMD EPYC), summing to 6.0 min.", "r²SCAN single point with band energies (36 atoms, 264 k-points, bands at 165 k-points, spin-polarised): 1.7 min on 16 vCPUs (AMD EPYC).", "Together these used 5.3 vCPU-hours."]}}